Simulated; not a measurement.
{"formula": "Zr3N2", "space_group": "R-3m", "property": "optical response and colour of a metal", "method": {"name": "r²SCAN", "program": "dft", "known_error": "In our tests on 21 metals, its reflectance near 633 nm missed the measured one by 4 percentage points in the median, but by 19 to 28 in copper, TiN and AuAl₂, and in an earlier test by 38 in VN."}, "notes": ["The spectrum is that of independent particles, without local fields or spin–orbit coupling. The free electrons' damping isn't calculated, but taken as 0.1 eV. The transitions between bands are smeared by 0.1 eV, and their lifetimes, which would smooth peaks and dips, are left out.", "A reflectance is a flat surface's at normal incidence, and the colour is that of its mirror reflection in daylight. They and ε are means over polarisations. The film is free-standing and has that mean ε, and the sunlight is AM1.5G. The sphere is far smaller than the wavelength, and a value for a range is a mean over photon energy.", "The lowest plasmon is taken as the first energy at which ε₁ rises through zero with an ε₂ under 2, or under 5 if that zero is sharp. The strongest peak of energy loss can lie far higher. Over 8 eV ε₁ often grazes zero, so the plasmon can be many eV wide, and another zero could have counted. Its energy hasn't been tested against measurement."], "values": {"unscreened_plasma_energy_of_free_electrons_eV": 2.86, "least_unscreened_plasma_energy_over_polarisations_eV": 2.53, "polarisation_of_plasmon_and_onset": "along c", "lowest_plasmon_eV": 15.45, "interband_onset_eV": null, "reflectance_percent": {"450 nm": 46, "550 nm": 52, "633 nm": 57, "650 nm": 57}, "permittivity_at_633_nm": {"ε1": -4.3, "ε2": 17}, "interband_ε2": {"0.5 eV": 56, "0.75 eV": 46, "1 eV": 37, "1.25 eV": 34, "1.5 eV": 25, "2 eV": 16, "3 eV": 9.5, "5 eV": 5.8}, "plasmonic_quality_−ε1/ε2_at_633_nm": 0.25, "colour_CIELAB": {"L*": 78, "a*": 2, "b*": 6, "C*": 7}, "sunlight_absorbed_by_an_opaque_piece_percent": 43, "daylight_through_a_10_nm_film_percent": 33, "width_of_hyperbolic_range_eV": 0.0, "absorption_of_a_small_sphere_in_water_um2_per_um3": {"400 to 700 nm": 22, "700 to 1350 nm": 4.8}, "mean_interband_ε2_from_800_to_2500_nm": 39}, "structure": {"cell": {"a": 3.266, "c": 23.648}, "sites": [["Zr", "3a", 0, 0, 0], ["Zr", "6c", 0, 0, 0.2222], ["N", "6c", 0, 0, 0.3885]], "relaxed_in": "r²SCAN", "starting_structure": "a calculated one from the Alexandria database"}, "ground_state": {"method": "r²SCAN", "program": "dft", "energy_above_hull_meV_per_atom": 14, "magnetic_order": "none"}, "notes_on_the_results": {"notes": ["The free electrons' plasma energy is 2.86 eV (2.5 across c and 3.4 along c). The plasmon is given for light polarised along c, where the crystal conducts best. That polarisation's ε₁ first rises through zero at 3.59 eV, but with an ε₂ of 3.8 that is too damped to count as a plasmon. With such a loss a zero counts only if its width is under a fifth of its energy, and this one's width is 1.59 eV. The lowest zero that is sharp, or has little loss, is the plasmon at 15.45 eV.", "Up to 8 eV, the mean ε₂ of the transitions between bands has a local peak of 8.7 at 5.6 eV. For light polarised along c, the ε₂ of the transitions between bands is already over 1 at 0.3 eV, the lowest energy that is looked at, so no onset is given. A clear window, in which it stays under 1 just above the plasmon, is looked for only where the plasmon lies under 5 eV.", "At 633 nm, by axis, ε is −1.8 + 18i across c and −9.3 + 16i along c. Depending on the polarisation, it reflects 54% across c and 64% along c, a contrast of 10 points.", "Between 0.5 and 5 eV, a small sphere of it in water absorbs with its most prominent peak at 3.24 eV, where its cross-section for each volume is 44 μm² per μm³ and ε is −1.8 + 5.0i for the polarisation that absorbs most. The sphere's plasmon needs ε₁ near −3.5 and a small ε₂.", "From 0.36 eV to 1.39 eV, ε₁ is negative for one polarisation and positive for another, and that is the widest of several such stretches. But to count as hyperbolic it has to be larger in size than ε₂ in both, and no such range is 0.05 eV wide. Within that stretch it comes nearest at 0.89 eV, where ε is 15 + 35i across c and −24 + 47i along c."]}, "run_times": {"this_property": ["r²SCAN single point with independent-particle optics (5 atoms, 1,024 k-points, 38 empty bands, k·p interpolation between the k-points): 45 min on 4 vCPUs (AMD EPYC)."]}}